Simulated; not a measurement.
{"formula": "MgMnSc4S8", "space_group": "R3m", "property": "magnetic ordering temperature, exchange couplings and magnons", "method": {"name": "r²SCAN fit to collinear orders' energies, with a classical Monte Carlo", "program": "The DFT code and UppASD 6.0.2", "known_error": "On insulators in our tests, it came within a quarter of the measured ordering temperature for 8 of 17, and was mostly too high."}, "notes": ["The couplings are from the energies of collinear orders, with the relaxed crystal held. 6 runs were made, in cells of up to 28 atoms. The k-meshes have 18 to 25 points.", "The magnons are from linear spin-wave theory without anisotropy.", "The Curie–Weiss temperature is much rougher than an ordering temperature, and can have the wrong sign where couplings compete.", "A coupling's neighbours are the number of such pairs that an atom of its first site has, on average.", "With the same couplings, quantum spins S would have mean-field and Curie–Weiss temperatures (S + 1)/S times as large as these classical ones.", "For Cr, Mn, Fe and Ni, r²SCAN's couplings are about 1.2 to 2.2 times too strong (judging by Alaei et al., arXiv:2504.15764). Classical spins order too low, which partly hides that in the temperature.", "The remaining notes are on the crystal's structure and ground state.", "r²SCAN can choose the wrong magnetic order, or give one to a crystal that really has none."], "caution": "The crystal's structure or ground state is in some doubt; see the notes after the results.", "values": {"neel_temperature_K": 17, "mean_field_temperature_K": 26, "curie_weiss_temperature_K": -35, "model_keeps_the_order": true, "magnon_bandwidth_meV": 3.2, "fastest_magnon_speed_km_per_s": 2.9, "slowest_magnon_speed_km_per_s": 1.1, "mean_spins_with_what_they_induce_μB": {"Mn": 5.0}, "chief_couplings": [{"pair": "Mn–Mn", "distance_Å": 7.52, "neighbours": 6, "spins": "opposed", "J_meV": -1.32}, {"pair": "Mn–Mn", "distance_Å": 7.56, "neighbours": 6, "spins": "parallel", "J_meV": -0.19}]}, "structure": {"cell": {"a": 7.564, "c": 18.379}, "sites": [["Mg", "3a", 0, 0, 0], ["Mn", "3a", 0, 0, 0.3745], ["Sc", "3a", 0, 0, 0.7572], ["Sc", "9b", 0.1634, 0.8366, 0.2125], ["S", "3a", 0, 0, 0.1345], ["S", "3a", 0, 0, 0.6219], ["S", "9b", 0.1552, 0.8448, 0.4637], ["S", "9b", 0.1767, 0.8233, 0.9579]], "relaxed_in": "r²SCAN", "starting_structure": "a calculated one from the Alexandria database"}, "ground_state": {"method": "r²SCAN", "program": "dft", "energy_above_hull_meV_per_atom": 72, "magnetic_order": "antiferromagnetic"}, "notes_on_the_results": {"notes": ["They are fitted to E = −Σ J e·e over pairs of unit vectors, so a positive J favours parallel spins. There are 2 couplings, out to 7.6 Å, which take in those of longer bonds. The fit misses the energies by 0.02 meV per spin, where those energies span 8.0 meV per spin.", "All of one atom's couplings add up to: Mn +6.78 meV. In such a sum each counts as positive where it favours this order. In the model, parallel spins lie 7.9 meV per spin above this order, with the structure held.", "In the model this order is stable against every small turn, so no spiral, canting or other order lies lower.", "The remaining notes are on the crystal's structure and ground state.", "Without a U, the gap in r²SCAN of a compound with moments on an open d shell can be several times too narrow."]}, "run_times": {"this_property": ["r²SCAN single point, 2 runs (28 atoms, 25 k-points, spin-polarised): 30 to 39 s each on 4 vCPUs (AMD EPYC).", "r²SCAN single point, 4 runs (28 atoms, 18 k-points, spin-polarised): 15 to 17 s each on 16 vCPUs (AMD EPYC), summing to 64 s.", "UppASD, classical Heisenberg Monte Carlo temperature scan with the model's ground state and spin waves (2 spins and 12 couplings per cell, supercells of some thousands of spins): 23 s on 16 vCPUs (AMD EPYC).", "Together these used 28 vCPU-minutes."]}}